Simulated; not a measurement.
{"formula": "La2NiAu2", "space_group": "C2/m", "property": "Mössbauer parameters", "of": {"nucleus": "197Au"}, "method": {"name": "r²SCAN", "program": "dft", "known_error": "Those of linear gold(I) were 11 to 38% too small, and those of square-planar gold(III) up to 1.9 mm/s off, most of all where the measured one is near zero."}, "notes": ["Spin–orbit coupling is left out, which can move the gradients at and beside Au. In our tests it moved some heavy elements' by next to nothing, and Bi's in Bi₂Se₃ by over half.", "The line was fitted to shifts from −1.47 to +2.45 mm/s, so one outside that range may be further off."], "structure": {"cell": {"a": 11.276, "b": 4.038, "c": 11.847, "beta": 116.16}, "sites": [["La", "4i", 0.0543, 0, 0.3571], ["La", "4i", 0.192, 0, 0.1155], ["Ni", "4i", 0.2861, 0, 0.6958], ["Au", "4i", 0.3633, 0, 0.4143], ["Au", "4i", 0.4718, 0, 0.1175]], "relaxed_in": "r²SCAN", "starting_structure": "a calculated one from the Alexandria database"}, "values": {"sites": {"Au1": {"isomer_shift_mm_per_s": null, "quadrupole_splitting_mm_per_s": 2.93, "Vzz_1e21_V_per_m2": 26.1, "asymmetry": 0.6, "Vzz_axis": "at 85° to its shortest bond (to Ni)"}, "Au2": {"isomer_shift_mm_per_s": null, "quadrupole_splitting_mm_per_s": -3.05, "Vzz_1e21_V_per_m2": -28.5, "asymmetry": 0.27, "Vzz_axis": "towards a neighbouring Ni"}}}, "ground_state": {"method": "r²SCAN", "program": "dft", "energy_above_hull_meV_per_atom": 30, "magnetic_order": "none"}, "notes_on_the_results": {"notes": ["The parameters are for atoms at rest. Velocities are for the γ ray of 77.3 keV. The splitting has the sign of eQVzz, for the ground level's tabulated quadrupole moment Q of +547 mb (Stone, IAEA, INDC(NDS)-0833, 2021). A site's number counts its element's sites in the structure's order.", "At Au1 the isomer shift comes out as +6.59 mm/s.", "At Au2 the isomer shift comes out as +6.74 mm/s.", "By Löwdin's projections in the DFT code, Au1's d orbitals hold 9.62 electrons, and dxy + dx²−y² − (dxz + dyz)/2 − dz² is 0.00, with z along the axis of Vzz; Au2's d orbitals hold 9.59 electrons, and dxy + dx²−y² − (dxz + dyz)/2 − dz² is +0.03, with z along the axis of Vzz. These counts move charge from anions to cations, so they compare only between sites with like neighbours, and to about 0.03 electron. A positive imbalance makes Vzz more positive, but uneven p orbitals, which aren't counted, often outweigh it.", "The isomer shift is against a source in Pt, from the density at the nucleus by a straight line that is fitted to the measured shifts of 12 sites. It misses those by nearly a fifth of their range, so the shift isn't given as a value."]}, "run_times": {"this_property": ["r²SCAN single point with electric field gradients (10 atoms, 1,800 k-points): 75 s on 16 vCPUs (Intel Xeon).", "r²SCAN single point with electric field gradients on a coarser k-mesh as a check (10 atoms, 960 k-points): 74 s on 16 vCPUs (Intel Xeon).", "r²SCAN single point (10 atoms, 384 k-points): 27 s on 16 vCPUs (AMD EPYC).", "Together these used 47 vCPU-minutes."]}}